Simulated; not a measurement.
{"molecule": "PtOF2", "what": "How difluorooxoplatinum ionises, takes up an electron and breaks into ions, in the gas", "formula": "F2OPt", "about": "Each species is calculated as one molecule in vacuum, in its lowest form found. Molecules are chosen to fill series, and some have never been made.", "series": ["The ions of MOF2, in the gas", "The ions of Pt(O)X2, in the gas", "The ions of PtOFₙ, in the gas", "Ions by the loss of O from MOF2, in the gas", "Ions by the loss of O from Pt(O)X2, in the gas", "Ions by the loss of O from PtOFₙ, in the gas", "Ions by the loss of F from MOF2, in the gas", "Ions by the loss of X from Pt(O)X2, in the gas"], "method": {"program": "PySCF 2.15.1, with density fitting. Our own code converges most of its orbitals, by direct minimisation, moves the atoms, and does some of its sums in a faster order.", "structures": "Relaxed in ωB97X-D3(BJ) and def2-TZVP (def2-SVP on C and H past 12 atoms), with core potentials beyond Kr, and with diffuse s and p functions for an anion. Differences of its forces gave the harmonic vibrations. Hirshfeld's charges and spins rest on spherical, spin-restricted Hartree–Fock atoms in their ground configurations, with fractional fillings.", "search": "A neutral's shapes, conformers and spins were searched with the learned potential OrbMol-v2, and then with DFT. Each ion was relaxed in its likely spins, first in def2-SVP, from the neutral's structure, from forms that the potential proposed and, with up to 8 atoms, from stretched and bent ones. It's the lowest form that any start reached, even if its bonds changed. Other isomers weren't searched for, and may lie lower.", "energies": "Differences of single points on those structures, with all electrons and scalar relativity (X2C), in x2c-TZVPPall with diffuse s, p and d functions (on H, x2c-TZVPall with a diffuse s). Each electronic state is the lowest found in ωB97X-D3(BJ), and the other methods start from it. Open shells are unrestricted, and so is a singlet where that was found to lower it. The main method is ωB97M-V, whose VV10 term is added after convergence, and B2GP-PLYP is a double hybrid. Each species has the spin that is lowest in ωB97M-V, unless all three other functionals put another lower. PBE0, and r²SCAN more so, tend to spread a hole or an extra electron too widely, which makes such ions too stable. An anion counts only if it holds its electron, in ωB97M-V and at its own structure, since the energy of one that doesn't depends on the basis.", "CCSD(T)": "On BHandHLYP's determinant of the same state, in x2c-QZVPPall with diffuse s to f functions (on H, x2c-TZVPPall with diffuse s and p). The empty orbitals are cut to the natural ones with fillings over about 10⁻⁴, and MP2 adds the rest. The valence is correlated, with the outer core of groups 1 to 12 and the filled d shell of groups 13 and 14. It isn't extrapolated to a complete basis.", "shared_terms": "Every method's value includes the same spin–orbit shift, from two-component X2C with Boettger's screening, in a split-valence basis, with 30% exact and 70% non-collinear Slater exchange, whose spin part is scaled where a transition metal's spin would otherwise change. In tests that scaling itself lowered a state by up to 0.14 eV (2% of an ionisation energy), and which states had it isn't recorded. The shift can also miss much of a degenerate level's lowering, which matters most in small radicals of heavy metals. Adiabatic values and thresholds are for 0 K, with the same unscaled zero-point energies. Vertical ones have none. An affinity is positive where the anion lies below the neutral.", "neutrals_whose_search_was_refined_in_PBE0-D3(BJ)_in_dft": ["PtF2"]}, "checks_against_measurements": ["On 24 measured vertical ionisation energies of transition metals' compounds (d⁰ and d¹⁰ halides and oxides, metallocenes and two carbonyls), ωB97M-V is off by a mean of 0.22 eV (2.3%), which passes the limit of 5% that was set beforehand, as do its trends. It had no case like this one, so this counts as unchecked.", "On 23 measured adiabatic ionisation energies of transition metals' compounds (small oxides, carbonyls, Cp compounds and three monofluorides), ωB97M-V is off by a mean of 0.22 eV (2.9%), which passes the limit of 5% that was set beforehand, as do its trends. It had no case like this one, so this counts as unchecked.", "On 36 measured adiabatic electron affinities of transition metals' compounds (mostly oxides and carbonyls, with only two halides), ωB97M-V is off by a mean of 0.20 eV (9.8%), which passes the limit of 12% that was set beforehand, as do its trends. It had no case like this one, so this counts as unchecked.", "On 14 measured vertical detachment energies (two thirds of them of metal halides' closed-shell anions), ωB97M-V is off by a mean of 0.13 eV (2.7%), but that is too few to judge. It gave no value for 1 more. Its mean signed error is -2.0%, and its largest is 0.22 eV. Its differences between related molecules are 17% off, and 5 of the 5 that are clearly not zero have the right sign. The other methods' mean errors are PBE0-D3(BJ) 11.1% on 14, r²SCAN-D4 15.0% on 14, B2GP-PLYP-D3(BJ) 5.4% on 14, CCSD(T) 1.2% on 14.", "On 16 measured thresholds of dissociative ionisation (of halomethanes, three hydrides and three carbonyls), ωB97M-V is off by a mean of 0.25 eV (2.1%), which passes the limit of 3% that was set beforehand, as do its trends. It had no case like this one, so this counts as unchecked.", "Vertical affinities and the other thresholds have no check of their own."], "check_of_the_search": "120 of these molecules, of up to 25 atoms, were drawn at random and calculated again from other starts, with twice the search. Of 63 main-group ones, 59 kept their ionisation energies and adiabatic affinity within 0.05 eV (about 0.5% of an ionisation energy), and in 1 a value changed by over 0.2 eV or only one search found the ion. Of 57 with a transition metal, 54 kept their ionisation energies and adiabatic affinity within 0.05 eV (about 0.5% of an ionisation energy), and in none a value changed by over 0.2 eV or only one search found the ion.", "check_in_a_second_code": "Psi4 1.11 repeated ωB97M-V's single points for 56 small molecules drawn at random, from its own first guess and with no search for the electronic state. Of 99 adiabatic ionisation energies and affinities, 88 agree within 0.02 eV (about 0.2% of an ionisation energy, or 1% of an affinity), and 9 differ by over 0.1 eV. In 8 of those Psi4's total energies are the higher, as they would be if it stopped in a higher state. The median difference is 0.3 meV. ", "doubts": ["Some of these results are doubtful; see the notes after them."], "ionisation": {"vertical_ionisation_energy": {"eV": {"ωB97M-V": 11.65, "PBE0-D3(BJ)": 11.47, "r²SCAN-D4": 11.15, "B2GP-PLYP-D3(BJ)": 11.72, "CCSD(T)": 11.66}, "agreement": "They agree on its sign, and span 0.57 eV (5% of ωB97M-V's).", "of_which_eV": {"spin–orbit": -0.11}}, "adiabatic_ionisation_energy": {"eV": {"ωB97M-V": 11.0, "PBE0-D3(BJ)": 10.86, "r²SCAN-D4": 10.61, "B2GP-PLYP-D3(BJ)": 10.82, "CCSD(T)": 10.84}, "agreement": "They agree on its sign, and span 0.39 eV (4% of ωB97M-V's).", "of_which_eV": {"zero-point": 0.02, "spin–orbit": 0.01}}, "the_ion's_relaxation_from_the_neutral's_structure_in_ωB97M-V_eV": -0.78, "the_orbital_that_is_emptied_in_ωB97M-V": {"percent_on": {"Pt 5d": 57, "F 2p": 42}, "rms_radius_Å": 1.4, "without_that_electron_it_is_a": "quartet"}}, "attachment": {"vertical_electron_affinity": {"eV": {"ωB97M-V": 3.37, "PBE0-D3(BJ)": 3.21, "r²SCAN-D4": 3.01, "B2GP-PLYP-D3(BJ)": 3.31, "CCSD(T)": 3.33}, "agreement": "They agree on its sign, and span 0.36 eV (11% of ωB97M-V's).", "of_which_eV": {"spin–orbit": 0.06}}, "adiabatic_electron_affinity": {"eV": {"ωB97M-V": 3.88, "PBE0-D3(BJ)": 3.72, "r²SCAN-D4": 3.68, "B2GP-PLYP-D3(BJ)": 3.85, "CCSD(T)": 3.95}, "agreement": "They agree on its sign, and span 0.27 eV (7% of ωB97M-V's).", "of_which_eV": {"zero-point": 0.01, "spin–orbit": 0.03}}, "anion's_vertical_detachment_energy": {"eV": {"ωB97M-V": 4.23, "PBE0-D3(BJ)": 4.06, "r²SCAN-D4": 3.87, "B2GP-PLYP-D3(BJ)": 4.34, "CCSD(T)": 4.25}, "agreement": "They agree on its sign, and span 0.47 eV (11% of ωB97M-V's).", "of_which_eV": {"spin–orbit": 0.01}}, "the_ion's_relaxation_from_the_neutral's_structure_in_ωB97M-V_eV": -0.54, "the_extra_electron's_orbital_in_the_relaxed_anion_in_ωB97M-V": {"percent_on": {"Pt 5d": 42, "Pt 6s": 23, "O 2p": 20, "F 2p": 12}, "rms_radius_Å": 1.5, "without_that_electron_it_is_a": "triplet"}}, "breaking": {"a_threshold_is": "The least energy that an electron has to bring, for two parts at rest in their lowest forms. An ion can appear later than that, since no barrier or rate of breaking is calculated, and attachment happens only at the molecule's resonances, which aren't calculated either. A negative threshold means that the step gives out energy. To break a bond into neutrals or an ion pair, an electron usually has to excite the molecule first, which can take several eV more than the energy given. Only the breaks that are listed were calculated, and another, such as one within a ligand or the loss of H2 or HX, may need less.", "breaks": [{"parts": [{"species": "PtF2", "name": "platinum difluoride", "spins": {"PtF2": "triplet", "PtF2⁺": "quartet", "PtF2⁻": "doublet"}, "in_ωB97M-V_eV": {"adiabatic ionisation energy": 11.37, "adiabatic electron affinity": 3.16}}, {"species": "O", "name": "oxygen atom", "spins": {"O": "triplet", "O⁺": "quartet", "O⁻": "doublet"}, "in_ωB97M-V_eV": {"adiabatic ionisation energy": 13.79, "adiabatic electron affinity": 1.47}}], "thresholds": [{"bond dissociation energy at 0 K": "PtOF2 → PtF2 + O", "eV": {"ωB97M-V": 2.26, "PBE0-D3(BJ)": 2.48, "r²SCAN-D4": 2.88, "B2GP-PLYP-D3(BJ)": 2.45, "CCSD(T)": 2.42}, "agreement": "They agree on its sign, and span 0.62 eV (27% of ωB97M-V's).", "of_which_eV": {"zero-point": -0.06, "spin–orbit": -0.15}}, {"dissociative ionisation": "e⁻ + PtOF2 → PtF2⁺ + O + 2 e⁻", "eV": {"ωB97M-V": 13.63, "PBE0-D3(BJ)": 13.78, "r²SCAN-D4": 14.26, "B2GP-PLYP-D3(BJ)": 13.87, "CCSD(T)": 13.97}, "agreement": "They agree on its sign, and span 0.63 eV (5% of ωB97M-V's).", "of_which_eV": {"zero-point": -0.05, "spin–orbit": 0.0}, "dissociation_energy_of_PtOF2⁺_into_these_in_ωB97M-V_eV": 2.62}, {"dissociative ionisation": "e⁻ + PtOF2 → PtF2 + O⁺ + 2 e⁻", "eV": {"ωB97M-V": 16.04, "PBE0-D3(BJ)": 16.31, "r²SCAN-D4": 16.57, "B2GP-PLYP-D3(BJ)": 16.1, "CCSD(T)": 15.92}, "agreement": "They agree on its sign, and span 0.65 eV (4% of ωB97M-V's).", "of_which_eV": {"zero-point": -0.06, "spin–orbit": -0.15}, "dissociation_energy_of_PtOF2⁺_into_these_in_ωB97M-V_eV": 5.04}, {"dissociative attachment": "e⁻ + PtOF2 → PtF2⁻ + O", "eV": {"ωB97M-V": -0.91, "PBE0-D3(BJ)": -0.58, "r²SCAN-D4": -0.03, "B2GP-PLYP-D3(BJ)": -0.79, "CCSD(T)": -0.79}, "agreement": "They leave its sign open, as one is within 0.05 eV of zero, and span 0.88 eV (97% of ωB97M-V's).", "of_which_eV": {"zero-point": -0.08, "spin–orbit": -0.15}, "dissociation_energy_of_PtOF2⁻_into_these_in_ωB97M-V_eV": 2.97}, {"dissociative attachment": "e⁻ + PtOF2 → PtF2 + O⁻", "eV": {"ωB97M-V": 0.79, "PBE0-D3(BJ)": 1.11, "r²SCAN-D4": 1.39, "B2GP-PLYP-D3(BJ)": 1.08, "CCSD(T)": 1.03}, "agreement": "They agree on its sign, and span 0.60 eV (76% of ωB97M-V's).", "of_which_eV": {"zero-point": -0.06, "spin–orbit": -0.15}, "dissociation_energy_of_PtOF2⁻_into_these_in_ωB97M-V_eV": 4.67}, {"ion pair": "e⁻ + PtOF2 → PtF2⁺ + O⁻ + e⁻", "eV": {"ωB97M-V": 12.16, "PBE0-D3(BJ)": 12.42, "r²SCAN-D4": 12.77, "B2GP-PLYP-D3(BJ)": 12.5, "CCSD(T)": 12.57}, "agreement": "They agree on its sign, and span 0.61 eV (5% of ωB97M-V's).", "of_which_eV": {"zero-point": -0.05, "spin–orbit": 0.0}}]}, {"parts": [{"species": "PtOF", "name": "fluorooxoplatinum", "spins": {"PtOF": "quartet", "PtOF⁺": "triplet", "PtOF⁻": "triplet"}, "in_ωB97M-V_eV": {"adiabatic ionisation energy": 11.0, "adiabatic electron affinity": 3.48}}, {"species": "F", "name": "fluorine atom", "spins": {"F": "doublet", "F⁺": "triplet", "F⁻": "singlet"}, "in_ωB97M-V_eV": {"adiabatic ionisation energy": 17.43, "adiabatic electron affinity": 3.34}}], "thresholds": [{"bond dissociation energy at 0 K": "PtOF2 → PtOF + F", "eV": {"ωB97M-V": 2.53, "PBE0-D3(BJ)": 2.6, "r²SCAN-D4": 3.06, "B2GP-PLYP-D3(BJ)": 2.57, "CCSD(T)": 2.66}, "agreement": "They agree on its sign, and span 0.53 eV (21% of ωB97M-V's).", "of_which_eV": {"zero-point": -0.05, "spin–orbit": -0.02}}, {"dissociative ionisation": "e⁻ + PtOF2 → PtOF⁺ + F + 2 e⁻", "eV": {"ωB97M-V": 13.53, "PBE0-D3(BJ)": 13.53, "r²SCAN-D4": 13.75, "B2GP-PLYP-D3(BJ)": 13.74, "CCSD(T)": 13.5}, "agreement": "They agree on its sign, and span 0.25 eV (2% of ωB97M-V's).", "of_which_eV": {"zero-point": -0.06, "spin–orbit": -0.14}, "dissociation_energy_of_PtOF2⁺_into_these_in_ωB97M-V_eV": 2.52}, {"dissociative ionisation": "e⁻ + PtOF2 → PtOF + F⁺ + 2 e⁻", "eV": {"ωB97M-V": 19.96, "PBE0-D3(BJ)": 20.03, "r²SCAN-D4": 20.58, "B2GP-PLYP-D3(BJ)": 19.94, "CCSD(T)": 19.99}, "agreement": "They agree on its sign, and span 0.64 eV (3% of ωB97M-V's).", "of_which_eV": {"zero-point": -0.05, "spin–orbit": -0.02}, "dissociation_energy_of_PtOF2⁺_into_these_in_ωB97M-V_eV": 8.95}, {"dissociative attachment": "e⁻ + PtOF2 → PtOF⁻ + F", "eV": {"ωB97M-V": -0.95, "PBE0-D3(BJ)": -0.87, "r²SCAN-D4": -0.58, "B2GP-PLYP-D3(BJ)": -1.17, "CCSD(T)": -1.04}, "agreement": "They agree on its sign, and span 0.59 eV (62% of ωB97M-V's).", "of_which_eV": {"zero-point": -0.06, "spin–orbit": 0.1}, "dissociation_energy_of_PtOF2⁻_into_these_in_ωB97M-V_eV": 2.93}, {"dissociative attachment": "e⁻ + PtOF2 → PtOF + F⁻", "eV": {"ωB97M-V": -0.81, "PBE0-D3(BJ)": -0.62, "r²SCAN-D4": -0.23, "B2GP-PLYP-D3(BJ)": -0.78, "CCSD(T)": -0.68}, "agreement": "They agree on its sign, and span 0.58 eV (72% of ωB97M-V's).", "of_which_eV": {"zero-point": -0.05, "spin–orbit": -0.01}, "dissociation_energy_of_PtOF2⁻_into_these_in_ωB97M-V_eV": 3.07}, {"ion pair": "e⁻ + PtOF2 → PtOF⁺ + F⁻ + e⁻", "eV": {"ωB97M-V": 10.19, "PBE0-D3(BJ)": 10.31, "r²SCAN-D4": 10.46, "B2GP-PLYP-D3(BJ)": 10.39, "CCSD(T)": 10.16}, "agreement": "They agree on its sign, and span 0.30 eV (3% of ωB97M-V's).", "of_which_eV": {"zero-point": -0.06, "spin–orbit": -0.14}}]}], "notes": ["In ωB97M-V the lowest dissociative ionisation here is e⁻ + PtOF2 → PtOF⁺ + F + 2 e⁻, at 13.53 eV. It's the lowest in the other methods too.", "In ωB97M-V the lowest dissociative attachment here is e⁻ + PtOF2 → PtOF⁻ + F, at -0.95 eV. It's the lowest in the other methods too."]}, "structures": [{"species": "PtOF2", "spin": "triplet", "⟨S²⟩_in_ωB97M-V": 2.01, "spins_relaxed": ["singlet", "triplet", "quintet"], "electronic_energies_of_other_low_spins_over_this_one_eV": {"singlet": {"ωB97M-V": 0.15, "PBE0-D3(BJ)": 0.11, "r²SCAN-D4": 0.02, "B2GP-PLYP-D3(BJ)": 0.24, "note": "This is a mixture of spins (⟨S²⟩ is 1.02 in ωB97M-V), so the pure singlet's gap may differ much. It's probably about twice as large."}}, "starts_relaxed": {"by the learned potential": 42, "by DFT": 17}, "in_ωB97X-D3(BJ)": {"parts": [{"part": "Pt", "count": 1, "Hirshfeld_charge_e": 0.71, "Hirshfeld_spin": 0.86}, {"part": "O", "count": 1, "distances_Å": {"Pt–O": 1.715}, "Hirshfeld_charge_e": -0.11, "Hirshfeld_spin": 0.99}, {"part": "F", "count": 2, "distances_Å": {"Pt–F": 1.895}, "Hirshfeld_charge_e": -0.3, "Hirshfeld_spin": 0.07}], "angles_degrees": {"F–Pt–F": [155], "F–Pt–O": [102]}, "zero_point_energy_eV": 0.168, "harmonic_wavenumbers_cm⁻¹": "129 177 213 628 645 917", "atoms_Å": "Pt 0.000 0.000 0.000; O -0.217 -0.211 -1.688; F 1.347 1.331 0.071; F -1.244 -1.231 0.728"}}, {"species": "PtOF2⁺", "spin": "doublet", "⟨S²⟩_in_ωB97M-V": 0.77, "spins_relaxed": ["doublet", "quartet", "sextet"], "electronic_energies_of_other_low_spins_over_this_one_eV": {"quartet": {"ωB97M-V": 0.5, "PBE0-D3(BJ)": 0.47, "r²SCAN-D4": 0.46, "B2GP-PLYP-D3(BJ)": 0.89}}, "starts_relaxed": {"by the learned potential": 44, "by DFT": 17}, "in_ωB97X-D3(BJ)": {"parts": [{"part": "Pt", "count": 1, "Hirshfeld_charge_e": 1.09, "Hirshfeld_spin": 0.35}, {"part": "O", "count": 1, "distances_Å": {"Pt–O": 1.655}, "Hirshfeld_charge_e": 0.06, "Hirshfeld_spin": 0.67}, {"part": "F", "count": 2, "distances_Å": {"Pt–F": 1.8}, "Hirshfeld_charge_e": -0.07, "Hirshfeld_spin": -0.01}], "angles_degrees": {"F–Pt–F": [118], "F–Pt–O": [121]}, "zero_point_energy_eV": 0.189, "harmonic_wavenumbers_cm⁻¹": "153 196 203 745 754 1004", "atoms_Å": "Pt 0.000 0.000 0.000; O -0.231 -0.205 -1.626; F 1.207 1.181 0.624; F -0.949 -0.952 1.198"}}, {"species": "PtOF2⁻", "spin": "doublet", "⟨S²⟩_in_ωB97M-V": 0.76, "spins_relaxed": ["doublet", "quartet"], "electronic_energies_of_other_low_spins_over_this_one_eV": {"quartet": {"ωB97M-V": 0.4, "PBE0-D3(BJ)": 0.36, "r²SCAN-D4": 0.37, "B2GP-PLYP-D3(BJ)": 0.34}}, "starts_relaxed": {"by the learned potential": 40, "by DFT": 17}, "in_ωB97X-D3(BJ)": {"parts": [{"part": "Pt", "count": 1, "Hirshfeld_charge_e": 0.24, "Hirshfeld_spin": 0.46}, {"part": "O", "count": 1, "distances_Å": {"Pt–O": 1.748}, "Hirshfeld_charge_e": -0.42, "Hirshfeld_spin": 0.5}, {"part": "F", "count": 2, "distances_Å": {"Pt–F": 1.953}, "Hirshfeld_charge_e": -0.41, "Hirshfeld_spin": 0.02}], "angles_degrees": {"F–Pt–F": [77], "F–Pt–O": [141, 142]}, "zero_point_energy_eV": 0.157, "harmonic_wavenumbers_cm⁻¹": "93 183 308 500 574 870", "atoms_Å": "Pt 0.000 0.000 0.000; O -0.254 -0.190 -1.719; F 1.079 0.997 1.287; F -0.633 -0.671 1.721"}}], "notes_on_the_results": {"doubts": ["ωB97M-V is 0.41 eV from CCSD(T) for e⁻ + PtOF2 → PtF2⁺ + O⁻ + e⁻, so the main value is unsure.", "The methods disagree on the spin of PtOF: the doublet is lower in r²SCAN-D4, by up to 0.22 eV. The relaxed PtOF is taken as the quartet in every method.", "In the reference determinant of CCSD(T), PtOF⁺ is a mixture of spins (⟨S²⟩ is 2.18, against 2.00 for a pure triplet), which makes CCSD(T) and B2GP-PLYP-D3(BJ) less sure."]}, "run_times": ["search over shapes, conformers and spins, with the learned potential OrbMol-v2, 2 runs (3 to 4 atoms): 15 to 27 s each on 4 vCPUs (AMD EPYC).", "ωB97X-D3(BJ) relaxations of a neutral species, with its vibrations, and its single points in four functionals and with spin–orbit coupling, and its ions at that structure, its Hartree–Fock orbitals and its dipole in small fields, in PySCF, 5 runs (1 to 4 atoms): 14 to 886 s each on 4 vCPUs (AMD EPYC).", "CCSD(T) in a quadruple-zeta basis, in PySCF, 6 runs (4 atoms): 342 to 718 s each on 16 vCPUs (AMD EPYC, Intel Xeon).", "search over the ions' shapes, conformers and spins, with the learned potential OrbMol-v2, 3 runs (3 to 4 atoms): 20 to 26 s each on 4 vCPUs (AMD EPYC).", "ωB97X-D3(BJ) relaxations of a cation, with its vibrations, and its single points in four functionals and with spin–orbit coupling, in PySCF, 5 runs (1 to 4 atoms): 7 to 843 s each on 4 vCPUs (AMD EPYC, Intel Xeon).", "ωB97X-D3(BJ) relaxations of an anion, with its vibrations, and its single points in four functionals and with spin–orbit coupling, in PySCF, 5 runs (1 to 4 atoms): 10 to 1,219 s each on 4 vCPUs (AMD EPYC).", "CCSD(T) in a quadruple-zeta basis, in PySCF, 12 runs (3 atoms): 187 to 402 s each on 8 vCPUs (AMD EPYC, Intel Xeon).", "CCSD(T) in a quadruple-zeta basis, in PySCF, 6 runs (1 atoms): 5 to 10 s each on 4 vCPUs (AMD EPYC)."]}